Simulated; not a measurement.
{"formula": "Mg2Mo3O8", "space_group": "P6_3mc", "property": "point defect", "of": {"defect": "N on O's site", "site": ["O", "2a", 0, 0, 0.0543]}, "method": {"name": "HSE06 supercell at one k-point, with the atoms held where r²SCAN left them after a search in PBEsol, and corrected for its size", "program": "VASP 6.6.1, with our DFT code for the band gap and the permittivities, and pydefect 0.10.1 for the correction", "known_error": "Only two deep acceptors' levels were checked, which were 0.06 and 0.13 eV deeper than measured; it binds localised holes less deeply than our study in r²SCAN, by up to 2 eV in the widest gaps."}, "notes": ["Only the nearest neighbours are listed, so longer bonds may be left out.", "In such a compound of Mo, HSE06's gap may be too wide as well as too narrow, and the levels' depths err with it.", "The remaining notes are on the crystal's structure and ground state.", "The gap in r²SCAN is typically 20 to 30% too narrow, by our tests."], "caution": "Some of these results are doubtful; see the notes after them.", "structure": {"cell": {"a": 5.754, "c": 9.923}, "sites": [["Mg", "2b", "1/3", "2/3", 0], ["Mg", "2b", "1/3", "2/3", 0.4355], ["Mo", "6c", 0.1455, 0.8545, 0.6968], ["O", "2a", 0, 0, 0.0543], ["O", "2b", "1/3", "2/3", 0.8024], ["O", "6c", 0.1674, 0.8326, 0.3138], ["O", "6c", 0.4875, 0.5125, 0.5806]], "relaxed_in": "r²SCAN", "starting_structure": "a measured one from the Crystallography Open Database"}, "values": {"host_band_gap_eV": 2.98, "stable_charges": [1, 0, -1], "transition_levels": [{"charges": "+1/0", "above_valence_band_eV": 0.86, "below_conduction_band_eV": 2.12}, {"charges": "0/-1", "above_valence_band_eV": 1.45, "below_conduction_band_eV": 1.53}]}, "ground_state": {"method": "r²SCAN", "program": "our DFT code", "energy_above_hull_meV_per_atom": 0, "magnetic_order": "none"}, "notes_on_the_results": {"notes": ["Charges from +1 to −1 were calculated, in a supercell of 78 atoms whose images lie 9.9 Å apart. There, at one mean-value k-point, away from Γ, VASP relaxed nine defect structures with PBEsol, and then, with r²SCAN, the best at each charge that the defect held. A relaxation stops, often at its first step in the second functional, once it is predicted to gain under 4 meV more in the first or 8 meV in the second, and that gain is counted. One that runs out of steps may have up to 50 meV left. The size correction (after Kumagai and Oba) uses a static permittivity of 6.8 to 13.8 by axis. Of three sites it is on the one that is lowest at a charge of −1, by 0.44 and 0.58 eV in PBEsol. Its other charges were started only there, and on another site its levels may differ. Of the four sites that O has, only three were calculated.", "VASP then ran HSE06 on four of the defect's structures and on the perfect cell, with the atoms held. Those are the states that were stable in r²SCAN or might become so, and the hybrid hasn't tested any other charge. The valence-band top is the perfect cell's highest level, moved by r²SCAN's step from its k-point to the true top, and the gap of 3.0 eV is HSE06's by our DFT code.", "As the Fermi level rises through the gap, the defect's charge goes from +1 to 0, then −1. (+1/0) lies 0.86 eV above the valence-band top and 2.12 eV below the conduction-band bottom. (0/−1) lies 1.45 eV above the valence-band top and 1.53 eV below the conduction-band bottom.", "Counting from the valence-band top, the study from r²SCAN's energies, in the same gap, has (+1/0) unsettled at 0.93 eV; (0/−1) at 1.50 eV. That study's energy at a charge of 0 isn't plain r²SCAN's, whose self-interaction tends to spread a carrier. The trapped hole's energy is taken from its orbital, as calculated in the same structure without that carrier.", "At a charge of −1, it has 3 Mo at 2.01 Å, where O had 3 Mo at 2.03 Å. At a charge of 0, with one unpaired electron and 83% of the atoms' spin on three Mo, it has 3 Mo at 1.97 to 2.13 Å, where O had 3 Mo at 2.03 Å. At a charge of +1, it has 3 Mo at 1.92 to 2.25 Å, where O had 3 Mo at 2.03 Å, and lies 0.3 Å off the site.", "At a charge of 0, HSE06 leaves a force of 0.8 eV/Å, net of any in the perfect cell, on an atom, so that state might gain up to some tenths of an eV by relaxing. With self-interaction taken out, the study in r²SCAN traps a hole 1.50 eV from the valence-band top, at a charge of 0. Methods can differ by half an eV or more on such a carrier, even on one structure."]}, "run_times": {"this_property": ["Our DFT code, r²SCAN single point (26 atoms, 48 k-points): 14 s on 4 vCPUs (Intel Xeon).", "Our DFT code, HSE06 single point with band energies (26 atoms, 48 k-points, bands at 1 k-point): 59 s on 16 vCPUs (AMD EPYC).", "Our DFT code, r²SCAN single point with band energies (26 atoms, 75 k-points, bands at 4 k-points): 21 s on 4 vCPUs (Intel Xeon).", "Our DFT code, r²SCAN DFPT Γ-point phonons, permittivity and Born charges with their ground state (26 atoms, 75 k-points, further k-points of its own for the field's response): 3.0 min on 16 vCPUs (Intel Xeon).", "pydefect, finite-size charge corrections, 15 runs: 2 to 4 s each on 4 vCPUs (AMD EPYC), summing to 43 s.", "Its runs, timed or not, include those on the perfect crystal, and the semilocal search for the defect's structures."]}}